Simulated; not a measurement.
{"formula": "RbNa2NiO2", "space_group": "I4/mmm", "property": "magnetocrystalline anisotropy and orbital moments", "method": {"name": "r²SCAN with spin–orbit coupling, by second variation with a local stand-in for r²SCAN's exchange–correlation kernel in the spins' response", "program": "dft", "known_error": "Our tests hardly cover such a crystal, and so don't give its error."}, "notes": ["These values belong to the calculated collinear order, which may well not be the real one, and another order would have others.", "In the calculated order, spins are opposed in half of the Ni–Ni pairs at 4.62 Å and in half at 5.75 Å. The real crystal's pattern can be another.", "Orbital moments are means over a site's atoms, within atomic spheres, in second variation, and positive where parallel to the atom's spin.", "The finest k-mesh has 648 points, with 117 empty bands and a smearing of 0.05 eV.", "The anisotropy is for 0 K, and includes the dipolar energy. We haven't tested the orbital moments against measurements.", "The remaining notes are on the crystal's structure and ground state.", "r²SCAN can choose the wrong magnetic order, or give one to a crystal that really has none."], "caution": "Some of these results are doubtful; see the notes after them.", "structure": {"cell": {"a": 4.619, "c": 9.465}, "sites": [["Rb", "2a", 0, 0, 0], ["Na", "4d", 0, 0.5, 0.25], ["Ni", "2b", 0, 0, 0.5], ["O", "4e", 0, 0, 0.3139]], "relaxed_in": "r²SCAN", "starting_structure": "a calculated one from the Materials Project"}, "values": {"anisotropy_constant_MJ_per_m3": 0.26, "anisotropy_energy_meV_per_magnetic_atom": 0.16, "easy_axis": "b", "hard_axis": "c", "direction_is_clear_of_the_known_error": null, "orbital_moments_μB": {"spins along b": {"Ni": 0.04}, "spins along a": {"Ni": 0.053}}}, "ground_state": {"method": "r²SCAN", "program": "dft", "energy_above_hull_meV_per_atom": 21, "magnetic_order": "antiferromagnetic", "kind_of_order_is_decided_in_this_method": false}, "notes_on_the_results": {"notes": ["These values may be far off, even in sign, since it is an insulator whose Ni has 4 of one spin's d orbitals, and 3 of the other's, over 80% full.", "Spin–orbit coupling is added to the collinear state by second variation. In r²SCAN the spin moments within atomic spheres are Ni ±0.81, O ±0.10 μB. Without spin–orbit coupling, and on a rough k-mesh, the gap is about 0.8 eV.", "The easiest direction comes out as b. Spins along a cost 0.164 meV per magnetic atom more, and along c, the hardest, 0.564. The barrier between the first two is K = 0.261 MJ/m³. In our tests on insulators semilocal functionals have missed by as much as this K, so which direction is easiest is in some doubt. The order has less symmetry than the crystal, and this is for the domain whose spins are reversed by the shortest step along b and kept by that along a.", "In meV per magnetic atom, the energy along a less that along b is made of +0.168 from spin–orbit coupling in second variation and −0.003 from the dipolar fields of every atom's moment, an anion's too (without a sample's shape). Half the change in each element's spin–orbit energy is Rb +0.001, Na +0.000, Ni +0.166, O +0.005. That splits what two elements cause together equally between them, and would add up to the first part if second order were exact.", "The DFT code's own check of how the spins respond is poor here, so second variation may be far off a self-consistent result.", "The remaining notes are on the crystal's structure and ground state.", "The magnetic order is undecided, since the lowest states are too close to rank with confidence.", "The gap depends on the order: in r²SCAN and on the same k-points, another state, with a net moment of 1.0 μB per formula unit, has a gap that is 0.10 eV narrower.", "In its magnetic order, a distortion strains the crystal by up to 0.3% and shifts atoms by up to 0.03 Å, which is averaged out in the structure that is given.", "Without a U, the gap in r²SCAN of a compound with moments on an open d shell can be several times too narrow."]}, "run_times": {"this_property": ["r²SCAN single point with force-theorem magnetic anisotropy, stopped by an error, 4 runs (12 atoms, 81 k-points, spin-polarised): from 45 s to 2.6 min (648-point k-mesh for the non-self-consistent bands) on 16 vCPUs (Intel Xeon), summing to 7.3 min.", "r²SCAN single point with force-theorem magnetic anisotropy, 2 runs (12 atoms, 81 k-points, spin-polarised): 46 s and 2.0 min (648-point k-mesh for the non-self-consistent bands) on 16 vCPUs (Intel Xeon).", "pymatgen, Ewald sums of magnetic dipoles: 1 s on 4 vCPUs (Intel Xeon).", "Together these used 2.7 vCPU-hours."]}}